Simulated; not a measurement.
{"formula": "KPbCo2Cl8", "space_group": "R-3", "property": "magnetocrystalline anisotropy and orbital moments", "method": {"name": "r²SCAN with spin–orbit coupling, by second variation with a local stand-in for r²SCAN's exchange–correlation kernel in the spins' response", "program": "dft", "known_error": "On 20 ferromagnetic metals in our tests, given their measured structures and orders, it had the measured easy direction for 15 and the anisotropy constant within a factor of two for 10, but another order can reverse its sign."}, "notes": ["These values belong to the calculated collinear order, which may well not be the real one, and another order would have others.", "The finest k-mesh has 1,120 points, with 175 empty bands and a smearing of 0.1 eV.", "An element's sites are numbered as they come in the structure.", "The remaining notes are on the crystal's structure and ground state.", "r²SCAN+U+rVV10 can choose the wrong magnetic order, or give one to a crystal that really has none."], "caution": "The crystal's structure or ground state is in some doubt; see the notes after the results.", "structure": {"cell": {"a": 6.403, "c": 26.792}, "sites": [["K", "3a", 0, 0, 0], ["Pb", "3b", 0, 0, 0.5], ["Co", "6c", 0, 0, 0.2533], ["Cl", "6c", 0, 0, 0.3353], ["Cl", "18f", -0.016, 0.3503, 0.4407]], "relaxed_in": "r²SCAN+U+rVV10 (U = 2.3 eV on Co)", "starting_structure": "a calculated one from the Alexandria database"}, "values": {"anisotropy_constant_MJ_per_m3": null}, "ground_state": {"method": "r²SCAN+U+rVV10", "program": "dft", "energy_above_hull_meV_per_atom": 106, "magnetic_order": "ferromagnetic", "kind_of_order_is_decided_in_this_method": false}, "notes_on_the_results": {"notes": ["None of the figures below is given as a value, since it is an oxide or a halide that comes out as a metal, which is often false and then spoils the anisotropy.", "Spin–orbit coupling is added to the collinear state by second variation. In r²SCAN the spin moments within atomic spheres are Pb 0.05, Co 2.63, Cl1 0.15, Cl2 0.12 μB. This calculation leaves out the U, so its moments and gap differ from the ground state's. The net spin moment gives μ₀M = 0.26 T.", "The easiest direction comes out as c. Spins along [0.36 1 0] cost 0.372 meV per magnetic atom more, and along [1 0.17 0], the hardest, 0.374. The barrier between the first two is K = 0.376 MJ/m³, to within about 0.035 from the k-points and their smearing. The order has less symmetry than the crystal, and these directions are for one of its domains.", "Orbital moments within atomic spheres, in second variation, with the spins along c and then along [0.36 1 0], and positive where parallel to the atom's spin: Co 0.098 and 0.084; Cl1 0.004 and 0.002 μB.", "The remaining notes are on the crystal's structure and ground state.", "The magnetic order is undecided, since the lowest states are too close to rank with confidence.", "The ground state's Fermi level lies about 0.2 eV below a gap of about 2.7 eV, with 1 hole between them for every 12 atoms.", "The crystal comes out as a metal with its U, which suits insulators: a U favours moments, and an order of charges or orbitals that would open a gap can be missed."]}, "run_times": {"this_property": ["r²SCAN single point with force-theorem magnetic anisotropy, 2 runs (12 atoms, 140 k-points, spin-polarised): 1.9 min and 7.9 min (1,120-point k-mesh for the non-self-consistent bands) on 16 vCPUs (Intel Xeon).", "pymatgen, Ewald sums of magnetic dipoles: 2 s on 4 vCPUs (AMD EPYC).", "Together these used 2.6 vCPU-hours."]}}